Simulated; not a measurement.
{"formula": "MgCo5MnO12", "space_group": "P1", "property": "altermagnetism and spin splitting", "method": {"name": "r²SCAN+U+rVV10 (U = 2.3 eV on Co and 1.7 eV on Mn)", "program": "dft", "known_error": "Its classing of a given order agreed with a second analysis for all 137 antiferromagnets in our tests, so it is as sure as the calculated order and structure."}, "notes": ["These values belong to the calculated collinear order, which may well not be the real one, and another order would have others.", "The remaining notes are on the crystal's structure and ground state.", "In our tests on oxides, the gap in r²SCAN with a U missed measured ones by 0.5 eV on average, and was about as often too wide as too narrow.", "r²SCAN+U+rVV10 can choose the wrong magnetic order, or give one to a crystal that really has none."], "caution": "The crystal's structure or ground state is in some doubt; see the notes after the results.", "values": {"is_altermagnet": false, "largest_spin_moment_within_a_sphere_μB": 2.59}, "structure": {"cell": {"a": 4.849, "b": 4.844, "c": 9.372, "alpha": 84.97, "beta": 79.88, "gamma": 59.94}, "sites": [["Mg", "1a", -0.0035, -0.0007, 0.008], ["Co", "1a", 0.0934, 0.9984, 0.7277], ["Co", "1a", 0.4202, 0.332, 0.746], ["Co", "1a", 0.5801, 0.9959, 0.2693], ["Co", "1a", 0.7536, 0.6653, 0.7476], ["Co", "1a", 0.9135, 0.3313, 0.2721], ["Mn", "1a", 0.2481, 0.66, 0.2742], ["O", "1a", 0.0546, 0.3141, 0.8503], ["O", "1a", 0.1252, 0.6538, 0.6416], ["O", "1a", 0.2079, 0.3285, 0.3724], ["O", "1a", 0.2707, -0.001, 0.1594], ["O", "1a", 0.3667, 0.6806, 0.8509], ["O", "1a", 0.464, 1.0022, 0.6424], ["O", "1a", 0.5521, 0.6585, 0.3719], ["O", "1a", 0.6292, 0.3232, 0.1599], ["O", "1a", 0.7335, 1.0009, 0.8504], ["O", "1a", 0.7788, 0.3391, 0.6431], ["O", "1a", 0.8787, 0.0003, 0.3726], ["O", "1a", 0.9547, 0.6695, 0.1598]], "relaxed_in": "r²SCAN+U+rVV10 (U = 2.3 eV on Co and 1.7 eV on Mn)", "starting_structure": "a calculated one from the Materials Project"}, "ground_state": {"method": "r²SCAN+U+rVV10", "program": "dft", "energy_above_hull_meV_per_atom": 133, "magnetic_order": "antiferromagnetic", "kind_of_order_is_decided_in_this_method": false}, "notes_on_the_results": {"notes": ["In the calculated order, spins are opposed in all of the Co5–Mn pairs at 2.79 Å and in 2/3 of the Co1–Co2 pairs at 2.80 Å. An element's sites are numbered as they come in the structure. The real crystal's pattern can be another.", "It isn't an altermagnet, since a translation takes one spin's atoms to the other's, which makes the two spins' bands the same at every k-point. None of the orders that were searched is one.", "The remaining notes are on the crystal's structure and ground state.", "The magnetic order is undecided, since the lowest states are too close to rank with confidence.", "The gap depends on the order: in r²SCAN+U+rVV10 and on the same k-points, another state, with a net moment of 2.0 μB per formula unit, has a gap that is 0.10 eV narrower."]}}